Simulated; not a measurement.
{"formula": "LiAg2PS4", "space_group": "I-42m", "property": "point defect", "of": {"defect": "As on S's site"}, "method": {"name": "r²SCAN supercell at one k-point, searched from several starting structures in PBEsol, corrected for its size, and set against HSE06's band edges", "program": "VASP 6.6.1, with our DFT code for the band edges and the permittivity, and pydefect 0.10.1 for the correction", "known_error": "Twenty-four acceptors' levels were 0.26 eV from measured ones on average, and mostly too deep; formation energies were 0.5 eV off for Schottky and Frenkel pairs, nearly all in halides, and a like calculation of neutral oxygen vacancies was 0.8 eV off."}, "notes": ["Charges from +1 to −1 were calculated, in a supercell of 48 atoms whose images lie 10.4 Å apart. There, at one mean-value k-point, away from Γ, VASP relaxed nine defect structures with PBEsol, and then, with r²SCAN, the best at each charge that the defect held. A relaxation stops, often at its first step in the second functional, once it is predicted to gain under 4 meV more in the first or 8 meV in the second, and that gain is counted. One that runs out of steps may have up to 50 meV left. The size correction (after Kumagai and Oba) uses a static permittivity of 8.2 to 8.6 by axis.", "Each charge's spin was chosen at a k-point that splits degenerate levels, and in PBEsol unless another came close there, so a higher one may be the true one. Only the nearest neighbours are listed, so longer bonds may be left out. HSE06 often makes so wide a gap too narrow, by a few tenths of an eV or, in the widest, by over 2 eV, so levels may lie further from one edge or both than is given, and one just inside the true gap may be missed. The edges' error also passes into the formation energies of charged states, and of those with a shallow or localised carrier.", "The remaining notes are on the crystal's structure and ground state.", "r²SCAN puts Cu's and Ag's filled d levels too high, so such a compound's gap is typically 0.6 to 1.1 eV too narrow, and can close."], "caution": "Some of these results are doubtful; see the notes after them.", "structure": {"cell": {"a": 5.605, "c": 10.832}, "sites": [["Li", "2a", 0, 0, 0], ["Ag", "4d", 0, 0.5, 0.25], ["P", "2b", 0, 0, 0.5], ["S", "8i", 0.2147, 0.2147, 0.393]], "relaxed_in": "r²SCAN", "starting_structure": "a calculated one from the Open Quantum Materials Database"}, "values": {"host_band_gap_eV": 2.76, "stable_charges": null, "transition_levels": [{"charges": "+1/0", "above_valence_band_eV": null, "below_conduction_band_eV": null}, {"charges": "0/-1", "above_valence_band_eV": 1.5, "below_conduction_band_eV": 1.27}], "formation_energy_with_fermi_level_at_valence_band_top_eV": {"+1": null, "0": 1.5, "-1": 3.0}, "formation_energy_with_fermi_level_in_mid_gap_eV": 1.5, "growth_for_these_energies": {"favours_the_defect": "most", "chemical_potentials_from_elements_at_0_K_eV": {"As": -0.07, "S": -0.29}, "in_equilibrium_with": ["the phases into which the crystal would decompose, in its place", "solid Ag₃PS₄ from the Materials Project", "solid Li₂AgPS₄ (structure by analogy)", "solid Ag₂AsS₂ from the Materials Project", "solid Ag₇PS₆ from the Materials Project", "solid Li₄P₂S₆"]}, "unpaired_electrons": {"+1": null, "0": 1, "-1": 0}, "capture_of_a_carrier": {"charge_before": -1, "captures": "hole", "zero_phonon_line_eV": 1.5, "relaxation_energy_eV": 0.3, "mean_phonon_energy_meV": 39, "huang_rhys_factor": null, "classical_barrier_to_nonradiative_capture_eV": null, "emission_peak_if_radiative_eV": 1.2, "emission_width_at_300_K_eV": 0.32}}, "ground_state": {"method": "r²SCAN", "program": "our DFT code", "energy_above_hull_meV_per_atom": 22, "magnetic_order": "none"}, "notes_on_the_results": {"notes": ["Aligned by the mean electrostatic potential, HSE06's valence-band top lies 0.50 eV below r²SCAN's, and its conduction-band bottom 0.26 eV above r²SCAN's, whose gap is 2.01 eV with the supercell's settings. Unless it is said below, a deep level stays put while those edges move, so its depth changes by that edge's shift.", "At a charge of −1, it has 1 P at 2.19 Å, 2 Ag at 2.48 Å and 1 Li at 2.54 Å, where S had 1 P at 2.06 Å, 2 Ag at 2.53 Å and 1 Li at 2.54 Å. At a charge of 0, with one unpaired electron and 40% of the atoms' spin on one As, it has 1 P at 2.26 Å, 2 Ag at 2.53 Å and 1 Li at 2.62 Å, where S had 1 P at 2.06 Å, 2 Ag at 2.53 Å and 1 Li at 2.54 Å, and lies 0.3 Å off the site. At a charge of +1, it has 1 P at 2.27 Å, 2 Ag at 2.49 Å and 1 Li at 2.68 Å, where S had 1 P at 2.06 Å, 2 Ag at 2.53 Å and 1 Li at 2.54 Å, and lies 0.3 Å off the site.", "These energies put the crystal 22 meV per atom above its competing phases of other formulas, which is within the functional's error, so it is taken as level with them, which narrows the chemical potentials' range or fixes them.", "At a charge of −1 the defect can capture a hole from the valence-band top, which frees 1.50 eV. The atoms then move, by 4.4 amu^½ Å in mass-weighted distance, and give 0.30 eV to phonons, so the emission peaks at 1.20 eV. Of that relaxation, 0.12 eV is the correction for the cell's size, mostly for the ions' polarisation beyond it. The motion and its forces are only those within the cell. By the forces that set off that motion, the phonons' mean energy is 39 meV. That makes the band 0.25 eV wide at half its height in the cold, and 0.32 eV at 300 K. The classical barrier to capture and the Huang–Rhys factor are too sensitive to the small forces that were left on the initial structure to be given. Any error in HSE06's gap passes into these energies. Stiff modes rule the phonons' mean energy, and far softer ones the atoms' motion, so a Huang–Rhys factor made from that energy couldn't be trusted. In our tests in GaN, this method's emission peaks were 0.15 to 0.9 eV too low.", "The spin isn't settled, since with two unpaired electrons the charge of +1 lies only about 0.05 eV higher than with none.", "This method gives each carrier all of its band edge's move from r²SCAN to HSE06, or none of it, though a carrier may really take a part. Carriers that several atoms near the defect share are given none, which may leave the calculated state too low at a charge of +1 and 0. So the energy at a charge of +1 turns on that, and isn't settled. That leaves the list of stable charges and the level (+1/0) unsettled.", "These numbers aren't settled, and are only for information. Counted from the valence-band top, the runs put the level (+1/0) at 0.54 eV.", "With two or more holes, this defect may have a lower structure than the search found, since the atoms around it can then bond or move in more ways than were tried. So the values that this is likeliest to change aren't given, and the others are for the structures that were found."]}, "run_times": {"this_property": ["Our DFT code, r²SCAN single point (8 atoms, 75 k-points): 4 s on 4 vCPUs (AMD EPYC).", "Our DFT code, HSE06 single point with band energies (8 atoms, 75 k-points, bands at 3 k-points): 31 s on 16 vCPUs (AMD EPYC).", "Our DFT code, r²SCAN single point with band energies (8 atoms, 5×5×5 k-mesh, bands at 4 k-points): 5 s on 4 vCPUs (AMD EPYC).", "Our DFT code, r²SCAN DFPT Γ-point phonons, permittivity and Born charges with their ground state (8 atoms, 5×5×5 k-mesh, further k-points of its own for the field's response): 17 s on 16 vCPUs (AMD EPYC).", "pydefect, finite-size charge corrections, 15 runs: 2 to 3 s each on 4 vCPUs (AMD EPYC), summing to 38 s.", "Its runs, timed or not, include those on the perfect crystal, and any on an element, but not those behind its hull of competing phases."]}}